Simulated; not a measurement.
{"step": "Al(CH3CH(CH2)CH3)* + H* → Al* + CH3CH(CH3)CH3*", "abbreviations": {"CH3CH(CH2)CH3": "isobutyl, C4H9"}, "face": "θ-CuAl₂(001)", "about": "Part of a network of reactions for the thermal atomic layer deposition of CuAl2 on itself. The slab was cut from the crystal at rev-vdW-DF2's lattice (a = 6.044, c = 4.870 Å), and is 7.1 Å thick, with its lowest 55% of atoms held and Al outermost. In rev-vdW-DF2 it had the lowest surface energy of 29 endings of 9 low-index faces that aren't polar, each in its smallest cell, at chemical potentials midway between those of the film's equilibria with its two neighbouring solids. In rev-vdW-DF2's tests of this slab with Cl, CO and an adatom, a finer k-mesh than the energies' moved an energy of adsorption by up to 0.07 eV (5.8%), a wider cell (where the site was the same) by 0.02 eV (1.8%), and more held layers by 0.10 eV (8.0%), where the percentages are of those energies' mean size. The film is taken to be this form of the crystal, though it may grow in another, or be amorphous.", "method": "Plane-wave PAW DFT in our DFT code. rev-vdW-DF2 made the structures and vibrations, from starts that learned potentials proposed, and r²SCAN+rVV10, optB88-vdW and RPBE are single points on those structures. optB88-vdW is close kin to rev-vdW-DF2, so their agreement shows little, and RPBE has no dispersion, so it binds large fragments too weakly. A star marks what is adsorbed. Each fragment is alone in its cell on a clean face, where a film that grows is crowded and rough. Energies are electronic, with no zero-point energy unless they say so. The slab is Al64Cu24, with its lowest 48 atoms held, in a cell of 1.46 nm² by 27.5 Å, with a dipole correction. Its k-mesh is 3×3 for structures and 3×3 for energies, which are extrapolated from a Gaussian smearing of 0.2 eV. Each energy had a search for lower electronic states. rev-vdW-DF2's also tested for a magnet, and the other methods have spin only where it found one. Wavenumbers are with the slab held still, so by the reduced mass the stretch of a bond to one of its atoms is too low, by up to about half where that atom is much the lighter. Reactants and products are each at their lowest found, and apart, from runs that aren't among those timed here. Atoms count as bonded within 1.22 times the sum of their covalent radii plus 0.1 Å, and hollows of different stacking aren't told apart.", "search": "The learned potential PET-MAD began 18 scans and 40 guesses with the bonds half made, and refined the lowest, which it also tried at 24 other places. Another learned potential climbed from 32 copies of the lowest tops. DFT tried 4 of the lowest paths, and a lower one may exist. Moves between sites and conformers are taken to be faster than the step. One calculator jumped between all these structures, which is the likely cause of any warning on its trajectory's energy.", "known_errors": ["Against 15 barriers of small molecules on Ru, Rh, Ir and NiAl, derived from measurements (three are those of functionals that match molecular beams, one of them RPBE), the mean absolute error was 0.41 eV (46% of the mean size) in rev-vdW-DF2, 0.50 (55%) in r²SCAN+rVV10, 0.35 (39%) in optB88-vdW and 0.16 (18%) in RPBE. On average rev-vdW-DF2 put the 7 from the gas 0.56 eV (77%) too low, the 5 splittings on the surface 0.29 eV (31%) too low and the 3 recombinations 0.28 eV (22%) too high. In rev-vdW-DF2, 29 differences between them of over 0.2 eV (0.87 on average) were 58% off, and 86% had the right sign. So rev-vdW-DF2 missed our pass mark (0.2 eV and 25%, with differences under 50% off and 85% right in sign). RPBE met it. Trends between faces are barely tested. No measured case had a halogen, a precursor or a large ligand, or was on Mo or a silicide.", "In all 26 whole reactions that were checked against tabulated enthalpies (of metal halides, carbonyls and RuO₄), all four methods put the way from the gaseous precursor to the film too far uphill, by a mean 1.6 to 1.9 eV a molecule (47% to 57% of the mean size). Their spread doesn't show this error, and how it's shared among the steps is unknown.", "A random 162 steps were searched again on PET-MAD alone, about three times as hard and from another seed. In rev-vdW-DF2 its top was over 0.1 eV lower (about 14% of a typical barrier) in 24, and that much higher in 11. Only 10 of the lower ones were converged saddles that lead to the products, and those were at most 0.5 eV lower.", "As a test of the program alone, VASP made r²SCAN+rVV10 single points on the same structures for 1099 steps of smaller fragments without spin. Its barriers differed from our DFT code's by a mean 0.004 eV (0.6% of their mean size), and by at most 0.03."], "outcome": "The top is a saddle that was converged on DFT's forces, with a negative curvature along its mode. DFT relaxations from its two sides gave the structures before and after it. Those could stop at 0.05 eV/Å, so either may be a shelf and no true minimum.", "top_above_the_reactants_eV": {"rev-vdW-DF2": 1.31, "r²SCAN+rVV10": 1.43, "optB88-vdW": 1.33, "RPBE": 1.34, "range": "0.12 eV, 9% of their mean size (0.12 eV without RPBE)"}, "reaction_energy_eV": {"rev-vdW-DF2": -0.51, "r²SCAN+rVV10": -0.44, "optB88-vdW": -0.48, "RPBE": -0.58, "range": "0.14 eV, 28% of their mean size (0.07 eV without RPBE)", "signs": "agree"}, "rates": {"about": "By transition-state theory, at kT/h over the highest in free energy of the top and the two sides, with no tunnelling, diffusion or count of equivalent paths. Where two fragments meet, a constant is per site, and is to be multiplied by both coverages. The adsorbate's atoms vibrate harmonically on a rigid slab, with imaginary modes and those under 50 cm⁻¹ raised to that, which understates the entropy of what is loosely bound.", "°C": [200, 300, 400], "forward": {"rev-vdW-DF2_zero_point_change_to_the_top_eV": -0.01, "rev-vdW-DF2_prefactor_over_the_top_at_300_°C_per_s": "3.3e+12", "log10_rate_constant_per_s": {"rev-vdW-DF2": [-1.3, 1.1, 2.8], "r²SCAN+rVV10": [-2.7, 0.0, 1.9], "optB88-vdW": [-1.6, 0.9, 2.6], "RPBE": [-1.7, 0.8, 2.5], "range": [1.4, 1.1, 0.9], "range_without_RPBE": [1.4, 1.1, 0.9]}}, "backward": {"rev-vdW-DF2_zero_point_change_to_the_top_eV": -0.14, "rev-vdW-DF2_prefactor_over_the_top_at_300_°C_per_s": "5.6e+11", "log10_rate_constant_per_s": {"rev-vdW-DF2": [-6.1, -3.0, -0.8], "r²SCAN+rVV10": [-6.7, -3.5, -1.2], "optB88-vdW": [-6.0, -2.9, -0.7], "RPBE": [-7.3, -3.9, -1.6], "range": [1.3, 1.0, 0.9], "range_without_RPBE": [0.7, 0.6, 0.5]}}}, "in_rev-vdW-DF2": {"apart": {"Al(CH3CH(CH2)CH3)*": "Al to 4 Al and 1 Cu", "H*": "H to 1 Al", "Al*": "Al to 4 Al and 1 Cu", "CH3CH(CH3)CH3*": "no bond to the slab"}, "along_the_path": {"before": {"eV_against_the_top_on_the_structures_mesh": -1.43, "parting_Al1–C2_Å": 1.99, "forming_C2–H15_Å": 2.94, "bonded": "Al to 3 Al; H to 1 Al"}, "top": {"eV_against_the_top_on_the_structures_mesh": 0.0, "parting_Al1–C2_Å": 2.27, "forming_C2–H15_Å": 1.5, "bonded": "Al to 3 Al; H to 1 Al"}, "after": {"eV_against_the_top_on_the_structures_mesh": -1.83, "parting_Al1–C2_Å": 4.92, "forming_C2–H15_Å": 1.1, "bonded": "Al to 4 Al and 1 Cu"}}, "at_the_top": {"bonds_to_the_slab_Å": {"Al1–Al(s)": [2.56, 2.61, 2.73], "H15–Al(s)": [2.0]}, "own_bonds_Å": {"Al1–C2": 2.27, "C2–C5": 1.53, "C5–C7": 1.53, "C5–C11": 1.53, "Al1–H15": 1.74}, "bader_charge_e": -0.28, "bader_charges_e": {"Al1": 0.56, "C2": -0.38, "C5": 0.08, "C7": 0.03, "C11": 0.01}, "work_function_eV": {"clean": 4.06, "with_it": 3.78}, "largest_move_of_a_slab_atom_Å": 0.58, "wavenumbers_cm-1": "1211i 26 40 67 88 102 189 198 227 236 269 316 381 397 481 611 797 836 901 932 941 974 1049 1122 1153 1182 1298 1311 1347 1365 1386 1427 1437 1448 1450 1545 2853 2900 2914 2930 2970 2989 2992 2996 3004", "structure_Å": "Al1 0.00 0.00 2.08; C2 -0.02 1.76 3.51; H3 0.98 2.21 3.50; H4 -0.07 1.03 4.34; C5 -1.14 2.79 3.69; H6 -1.11 3.48 2.82; C7 -0.92 3.62 4.96; H8 0.05 4.13 4.94; H9 -0.95 2.98 5.85; H10 -1.70 4.38 5.06; C11 -2.51 2.10 3.70; H12 -2.67 1.52 2.77; H13 -2.59 1.41 4.55; H14 -3.32 2.84 3.78; H15 -0.23 1.73 2.02; Al(s) 1.81 -0.31 0.30; Al(s) -1.59 -1.10 0.33; Al(s) -0.45 1.76 0.03"}}, "notes_on_the_results": {"doubts": ["The minimum just before the top, with the reactants side by side, lies 0.14 eV below them apart, so the barrier from there is that much higher."]}, "run_times": ["a search for a fragment's poses with the learned potential PET-MAD (102 atoms): 322 s on 16 vCPUs (AMD EPYC).", "a search for a step's saddles with the learned potential PET-MAD (103 atoms): 1,681 s on 16 vCPUs (AMD EPYC).", "rev-vdW-DF2 search for a saddle and its ends in our DFT code, with the learned potential PET-MAD choosing the steps, 2 runs (103 atoms): 910 to 3,345 s each on 16 vCPUs (AMD EPYC).", "rev-vdW-DF2 relaxation of a slab in our DFT code (88 atoms): 45 s on 16 vCPUs (AMD EPYC).", "rev-vdW-DF2 single point on a slab in our DFT code, with a search for lower electronic states, 3 runs (88 to 103 atoms): 40 to 285 s each on 16 vCPUs (AMD EPYC).", "r²SCAN+rVV10 single point on a slab in our DFT code, with a search for lower electronic states, 2 runs (88 to 103 atoms): 124 to 576 s each on 16 vCPUs (AMD EPYC, Intel Xeon).", "optB88-vdW single point on a slab in our DFT code, with a search for lower electronic states, 2 runs (88 to 103 atoms): 56 to 589 s each on 16 vCPUs (AMD EPYC, Intel Xeon).", "RPBE single point on a slab in our DFT code, with a search for lower electronic states, 2 runs (88 to 103 atoms): 32 to 47 s each on 16 vCPUs (AMD EPYC).", "searches for saddles and their ends with a learned potential, and not DFT (103 atoms): 31 s on one shared H100.", "rev-vdW-DF2 force constants of an adsorbate by finite differences in our DFT code, 3 runs (103 atoms): 624 to 2,269 s each on 16 vCPUs (AMD EPYC, Intel Xeon)."]}